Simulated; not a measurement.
{"formula": "TaMoIr2", "space_group": "I4/mmm", "property": "optical response and colour of a metal", "method": {"name": "r²SCAN", "program": "dft", "known_error": "In our tests on 21 metals, its reflectance near 633 nm missed the measured one by 4 percentage points in the median, but by 19 to 28 in copper, TiN and AuAl₂, and in an earlier test by 38 in VN."}, "notes": ["The spectrum is that of independent particles, without local fields or spin–orbit coupling. The free electrons' damping isn't calculated, but taken as 0.1 eV. The transitions between bands are smeared by 0.1 eV, and their lifetimes, which would smooth peaks and dips, are left out.", "A reflectance is a flat surface's at normal incidence, and the colour is that of its mirror reflection in daylight. They and ε are means over polarisations. The film is free-standing and has that mean ε, and the sunlight is AM1.5G. The sphere is far smaller than the wavelength, and a value for a range is a mean over photon energy.", "The lowest plasmon is taken as the first energy at which ε₁ rises through zero with an ε₂ under 2, or under 5 if that zero is sharp. The strongest peak of energy loss can lie far higher. Over 8 eV ε₁ often grazes zero, so the plasmon can be many eV wide, and another zero could have counted. Its energy hasn't been tested against measurement."], "structure": {"cell": {"a": 3.961, "c": 7.786}, "sites": [["Ta", "2a", 0, 0, 0], ["Mo", "2b", 0, 0, 0.5], ["Ir", "4d", 0, 0.5, 0.25]], "relaxed_in": "r²SCAN", "starting_structure": "a calculated one from the Alexandria database"}, "values": {"unscreened_plasma_energy_of_free_electrons_eV": 7.32, "least_unscreened_plasma_energy_over_polarisations_eV": 6.76, "polarisation_of_plasmon_and_onset": "across c", "lowest_plasmon_eV": 13.71, "interband_onset_eV": null, "reflectance_percent": {"450 nm": 58, "550 nm": 58, "633 nm": 55, "650 nm": 54}, "permittivity_at_633_nm": {"ε1": 11, "ε2": 28}, "interband_ε2": {"0.5 eV": 36, "0.75 eV": 20, "1 eV": 17, "1.25 eV": 17, "1.5 eV": 19, "2 eV": 29, "3 eV": 24, "5 eV": 14}, "colour_CIELAB": {"L*": 81, "a*": -2, "b*": -1, "C*": 2}, "sunlight_absorbed_by_an_opaque_piece_percent": 37, "daylight_through_a_10_nm_film_percent": 13, "width_of_hyperbolic_range_eV": 0.0, "absorption_of_a_small_sphere_in_water_um2_per_um3": {"400 to 700 nm": 8.8, "700 to 1350 nm": 5.5}, "mean_interband_ε2_from_800_to_2500_nm": 20}, "ground_state": {"method": "r²SCAN", "program": "dft", "energy_above_hull_meV_per_atom": 55, "magnetic_order": "none"}, "notes_on_the_results": {"notes": ["The free electrons' plasma energy is 7.32 eV (7.6 across c and 6.8 along c). The plasmon is given for light polarised across c, where the crystal conducts best. That polarisation's ε₁ first rises through zero at 1.41 eV, but with an ε₂ of 21 that is too damped to count as a plasmon. The lowest zero that is sharp, or has little loss, is the plasmon at 13.71 eV.", "Up to 8 eV, the mean ε₂ of the transitions between bands has a local peak of 31 at 2.2 eV. For light polarised across c, the ε₂ of the transitions between bands is already over 1 at 0.3 eV, the lowest energy that is looked at, so no onset is given. A clear window, in which it stays under 1 just above the plasmon, is looked for only where the plasmon lies under 5 eV.", "At 633 nm, depending on the polarisation, it reflects 57% across c and 51% along c, a contrast of 6 points.", "Between 0.5 and 5 eV, a small sphere of it in water absorbs with its most prominent peak at 1.40 eV, where its cross-section for each volume is 7.6 μm² per μm³ and ε is −2.6 + 17i for the polarisation that absorbs most. By 5 eV that cross-section has risen further, to 37. The sphere's plasmon needs ε₁ near −3.5 and a small ε₂.", "From 2.55 eV to 3.67 eV, ε₁ is negative for one polarisation and positive for another. But to count as hyperbolic it has to be larger in size than ε₂ in both, and no such range is 0.05 eV wide. Within that stretch it comes nearest at 3.15 eV, where ε is −2.4 + 23i across c and 2.1 + 20i along c."]}, "run_times": {"this_property": ["r²SCAN single point with independent-particle optics (4 atoms, 972 k-points, 486-point k-mesh for the optics, 72 bands, k·p interpolation between the k-points): 42 s on 4 vCPUs (Intel Xeon)."]}}